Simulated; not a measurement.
{"formula": "ReTe2", "space_group": "P-1", "property": "Bader charges", "method": {"name": "r²SCAN+rVV10, with Bader's analysis of the density", "program": "our DFT code", "known_error": "In our tests on over 100 crystals, our DFT code's and VASP's mean charges of an element differed by 0.01 e in the median, and by about 0.3 e at most, in perchlorates, where our DFT code's match a calculation with all the electrons."}, "notes": ["Sites are numbered by element in the order of the structure's list, and are given only where an element's atoms differ by 0.05 e or more.", "A Bader charge is not an oxidation state: in a salt it's usually smaller, and in an alloy it also counts how the atoms share the space.", "Our own script averages the atoms' charges, and gives any maximum of the density on a bond between two like atoms of a non-metal or metalloid to those atoms.", "The values leave out spin–orbit coupling.", "The remaining notes are on the crystal's structure and ground state.", "Without spin–orbit coupling, a narrow gap in r²SCAN+rVV10 of a compound of Sb, Te, Hg or Tl can be too wide as well as too narrow."], "structure": {"cell": {"a": 7.038, "b": 7.18, "c": 7.359, "alpha": 92.04, "beta": 104.47, "gamma": 118.98}, "sites": [["Re", "2i", 0.0133, 0.202, 0.0043], ["Re", "2i", 0.4287, 0.1787, 0.01], ["Te", "2i", 0.2209, 0.8366, 0.744], ["Te", "2i", 0.2505, 0.1168, 0.2946], ["Te", "2i", 0.2528, 0.6362, 0.1875], ["Te", "2i", 0.2782, 0.394, 0.785]], "relaxed_in": "r²SCAN+rVV10", "starting_structure": "a calculated one from the Alexandria database"}, "values": {"mean_charges_e": {"Re": 0.26, "Te": -0.13}, "charges_of_unlike_sites_e": {"Te1": -0.11, "Te2": -0.1, "Te3": -0.2, "Te4": -0.11}, "mean_basin_volumes_Å3": {"Re": 16.7, "Te": 30.3}}, "ground_state": {"method": "r²SCAN+rVV10", "program": "our DFT code", "energy_above_hull_meV_per_atom": 57, "magnetic_order": "none"}, "run_times": {"this_property": ["Our DFT code, r²SCAN+rVV10 single point with Bader charges (12 atoms, 150 k-points): 26 s on 16 vCPUs (AMD EPYC)."]}}